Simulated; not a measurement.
{"formula": "SrAgZn2", "space_group": "Pmn2_1", "property": "optical response and colour of a metal", "method": {"name": "r²SCAN", "program": "dft", "known_error": "In our tests on 21 metals, its reflectance near 633 nm missed the measured one by 4 percentage points in the median, but by 19 to 28 in copper, TiN and AuAl₂, and in an earlier test by 38 in VN."}, "notes": ["The spectrum is that of independent particles, without local fields or spin–orbit coupling. The free electrons' damping isn't calculated, but taken as 0.1 eV. The transitions between bands are smeared by 0.1 eV, and their lifetimes, which would smooth peaks and dips, are left out.", "A reflectance is a flat surface's at normal incidence, and the colour is that of its mirror reflection in daylight. They and ε are means over polarisations. The film is free-standing and has that mean ε, and the sunlight is AM1.5G. The sphere is far smaller than the wavelength, and a value for a range is a mean over photon energy.", "r²SCAN puts the filled d bands of Ag too high, so any transitions from them begin too low, in a true metal by some tenths of an eV.", "The lowest plasmon is taken as the first energy at which ε₁ rises through zero with an ε₂ under 2, or under 5 if that zero is sharp. The strongest peak of energy loss can lie far higher. Over 8 eV ε₁ often grazes zero, so the plasmon can be many eV wide, and another zero could have counted. Its energy hasn't been tested against measurement."], "structure": {"cell": {"a": 4.48, "b": 6.157, "c": 6.685}, "sites": [["Sr", "2a", 0, 0.1119, 0], ["Ag", "2a", 0, 0.6121, 0.2054], ["Zn", "2a", 0, 0.3174, 0.4987], ["Zn", "2a", 0, 0.6148, 0.7947]], "relaxed_in": "r²SCAN", "starting_structure": "a calculated one from the Open Quantum Materials Database"}, "values": {"unscreened_plasma_energy_of_free_electrons_eV": 4.94, "least_unscreened_plasma_energy_over_polarisations_eV": 2.49, "polarisation_of_plasmon_and_onset": "along a", "lowest_plasmon_eV": 9.84, "interband_onset_eV": null, "reflectance_percent": {"450 nm": 64, "550 nm": 72, "633 nm": 74, "650 nm": 74}, "permittivity_at_633_nm": {"ε1": -12, "ε2": 12}, "interband_ε2": {"0.5 eV": 94, "0.75 eV": 46, "1 eV": 30, "1.25 eV": 20, "1.5 eV": 17, "2 eV": 11, "3 eV": 5.0, "5 eV": 3.2}, "plasmonic_quality_−ε1/ε2_at_633_nm": 1.0, "colour_CIELAB": {"L*": 88, "a*": -1, "b*": 6, "C*": 6}, "sunlight_absorbed_by_an_opaque_piece_percent": 26, "daylight_through_a_10_nm_film_percent": 37, "width_of_hyperbolic_range_eV": 0.0, "absorption_of_a_small_sphere_in_water_um2_per_um3": {"400 to 700 nm": 28, "700 to 1350 nm": 3.1}, "mean_interband_ε2_from_800_to_2500_nm": 36}, "ground_state": {"method": "r²SCAN", "program": "dft", "energy_above_hull_meV_per_atom": 54, "magnetic_order": "none"}, "notes_on_the_results": {"notes": ["The free electrons' plasma energy is 4.94 eV (6.0 along a, 2.5 along b and 5.6 along c). The plasmon is given for light polarised along a, where the crystal conducts best. With the transitions between bands, the lowest plasmon lies at 9.84 eV, where that polarisation's ε₁ rises through zero and ε₂, with the free electrons' part, is 0.82.", "For light polarised along a, the ε₂ of the transitions between bands is already over 1 at 0.3 eV, the lowest energy that is looked at, so no onset is given. A clear window, in which it stays under 1 just above the plasmon, is looked for only where the plasmon lies under 5 eV.", "At 633 nm, by axis, ε is −16 + 5.3i along a, −6.7 + 20i along b and −14 + 9.8i along c. Depending on the polarisation, it reflects 86% along a, 61% along b and 75% along c, a contrast of 25 points.", "Between 0.5 and 5 eV, a small sphere of it in water absorbs with its most prominent peak at 4.48 eV, where its cross-section for each volume is 114 μm² per μm³ and ε is −2.3 + 2.7i for the polarisation that absorbs most. The sphere's plasmon needs ε₁ near −3.5 and a small ε₂.", "From 0.45 eV to 1.46 eV, ε₁ is negative for one polarisation and positive for another. But to count as hyperbolic it has to be larger in size than ε₂ in both, and no such range is 0.05 eV wide. Within that stretch it comes nearest at 0.80 eV, where ε is −108 + 52i along a, 16 + 32i along b and −71 + 48i along c."]}, "run_times": {"this_property": ["r²SCAN single point with independent-particle optics (8 atoms, 350 k-points, 175-point k-mesh for the optics, 117 bands, k·p interpolation between the k-points): 3.5 min on 4 vCPUs (Intel Xeon)."]}}